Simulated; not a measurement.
{"formula": "Pt3Si", "space_group": "I4/mcm", "property": "orbital make-up of the electronic states", "method": {"name": "r²SCAN, with Löwdin's projections of the states", "program": "our DFT code", "known_error": "In our tests on 61 crystals, our DFT code and VASP agreed within 0.05 eV on a centre and 1 point on a share nine times in ten, but another choice of orbitals often changes a share by 10 to 60% of itself, and typically moves a centre by 0.1 eV, or by 0.3 for an early metal's d and 0.7 for a metal's p."}, "notes": ["Our DFT code projects the states on free atoms' orbitals, made orthogonal by Löwdin's method, and our own script averages over energy, so counts and shares are approximate.", "A shell's centre is the mean energy of the middle 80% of its filled states, over all its element's atoms, and its marks are the means around their 10% and 90% points. Its count includes its share of the bonds, so a formally empty shell has one too.", "Energies are from the Fermi level, and states are counted down to −12 eV, or −17 for Si 3p. A shell may have gaps between its marks, so its centre is a mean and needn't be a level. Weight in a distant band can pull a mark far out, and the centre too.", "Densities of states are of both spins, and are converged to about 5%, except beside narrow peaks and in dips. Those at the Fermi level are averaged over about 0.1 eV, so beside a steep edge they take in its tail.", "The rest of the states lies in shells that aren't named, such as most elements' outer s, or in no orbital, as between the atoms. Most metals' empty p shells aren't projected on, so their neighbours' counts and shares take in part of that weight.", "These states are calculated without spin–orbit coupling, which would split Pt 5d."], "caution": "The crystal's structure or ground state is in some doubt; see the notes after the results.", "values": {"filled_shells": {"Pt 5d": {"electrons_per_atom": 9.0, "centre_eV": -3.91, "lower_mark_eV": -6.7, "upper_mark_eV": -1.2}, "Si 3p": {"electrons_per_atom": 2.6, "centre_eV": -5.86, "lower_mark_eV": -8.1, "upper_mark_eV": -2.4}}, "states_at_the_fermi_level_per_eV_per_atom": 0.19, "mean_states_per_eV_per_atom_in_ranges_from_the_fermi_level": {"−1.5 to 0 eV": 0.63, "−0.3 to 0 eV": 0.36, "0 to 0.3 eV": 0.17, "0 to 1.5 eV": 0.35}, "shares_at_the_fermi_level_percent": {"Pt 5d": 77, "Si 3p": 9, "the rest": 14}, "states_at_the_fermi_level_per_eV_per_atom_of_its_element": {"Pt 5d": 0.2, "Si 3p": 0.071}}, "structure": {"cell": {"a": 5.491, "c": 7.816}, "sites": [["Pt", "4a", 0, 0, 0.25], ["Pt", "8h", 0.1811, 0.6811, 0], ["Si", "4b", 0, 0.5, 0.25]], "relaxed_in": "r²SCAN", "starting_structure": "a guess, made by putting other elements into another crystal's structure, and relaxing or resizing it with learned potentials"}, "ground_state": {"method": "r²SCAN", "program": "our DFT code", "energy_above_hull_meV_per_atom": 109, "magnetic_order": "none"}, "notes_on_the_results": {"notes": ["Within 1.5 eV of the Fermi level the density of states, per eV and atom and averaged over about 0.1 eV, is highest (0.99) at −1.45 eV. Within 1.5 eV of the Fermi level it is lowest (0.15) at +0.10 eV.", "The remaining notes are on the crystal's structure and ground state.", "Another structure of this formula, one from the Materials Project in space group Pnma, lies 37 meV per atom below the crystal."]}, "run_times": {"this_property": ["Our DFT code, r²SCAN single point with density of states (8 atoms, 9×9×9 k-mesh, 17×17×17 k-mesh for the density of states): 21 s on 16 vCPUs (Intel Xeon)."]}}